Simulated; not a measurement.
{"formula": "Ir3Au2In8", "space_group": "Cmmm", "property": "electric field gradients and quadrupole couplings", "method": {"name": "r²SCAN", "program": "dft", "known_error": "These runs use's own PAW data, which differ from the ground state's."}, "notes": ["The gradients are for atoms at rest. Vzz is the tensor's principal value of largest size. A coupling is the size of eQVzz/h, for the isotope's tabulated quadrupole moment Q (Stone, IAEA, INDC(NDS)-0833, 2021). A site's number counts its element's sites in the structure's order.", "Spin–orbit coupling is left out, which can move the gradients at and beside Ir, Au and In. In our tests it moved some heavy elements' by next to nothing, and Bi's in Bi₂Se₃ by over half."], "caution": "Some of these results are doubtful; see the notes after them.", "values": {"sites": {"Ir1": {"Vzz_1e21_V_per_m2": 9.92, "asymmetry": 0.14, "isotope": "191Ir", "quadrupole_coupling_size_MHz": 196, "highest_NQR_line_MHz": 98.2}, "Ir2": {"Vzz_1e21_V_per_m2": 2.97, "asymmetry": 0.09, "isotope": "191Ir", "quadrupole_coupling_size_MHz": 58.5, "highest_NQR_line_MHz": 29.3}, "Au": {"Vzz_1e21_V_per_m2": 4.18, "asymmetry": 0.06, "Vzz_axis": "along b", "isotope": "197Au", "quadrupole_coupling_size_MHz": 55.3, "highest_NQR_line_MHz": 27.7}, "In1": {"Vzz_1e21_V_per_m2": -2.53, "asymmetry": 0.51, "isotope": "115In", "quadrupole_coupling_size_MHz": 47.2, "highest_NQR_line_MHz": 7.69}, "In2": {"Vzz_1e21_V_per_m2": -12.6, "asymmetry": 0.72, "isotope": "115In", "quadrupole_coupling_size_MHz": 235, "highest_NQR_line_MHz": 37.4}, "In3": {"Vzz_1e21_V_per_m2": 12.0, "asymmetry": 0.07, "isotope": "115In", "quadrupole_coupling_size_MHz": 223, "highest_NQR_line_MHz": 37.2}}}, "structure": {"cell": {"a": 9.082, "b": 13.139, "c": 4.539}, "sites": [["Ir", "2a", 0, 0, 0], ["Ir", "4h", 0.2418, 0, 0.5], ["Au", "4i", 0, 0.2529, 0], ["In", "4j", 0, 0.1267, 0.5], ["In", "4j", 0, 0.3858, 0.5], ["In", "8p", 0.244, 0.3804, 0]], "relaxed_in": "r²SCAN", "starting_structure": "a calculated one from the Alexandria database"}, "ground_state": {"method": "r²SCAN", "program": "dft", "energy_above_hull_meV_per_atom": 29, "magnetic_order": "none"}, "notes_on_the_results": {"notes": ["At Au, a coarser mesh of k-points changes the gradient by 9%.", "By Löwdin's projections in the DFT code, Au's d orbitals hold 9.61 electrons, and dxy + dx²−y² − (dxz + dyz)/2 − dz² is 0.00, with z along the axis of Vzz. These counts move charge from anions to cations, so they compare only between sites with like neighbours, and to about 0.03 electron. A positive imbalance makes Vzz more positive, but uneven p orbitals, which aren't counted, often outweigh it.", "The gradient at Au is less sure than the known error says. Those of linear gold(I) were 11 to 38% too small, and those of square-planar gold(III) up to 1.9 mm/s off, most of all where the measured one is near zero.", "The gradient at Ir1 and Ir2 is less sure than the known error says.", "At Ir1, Ir2, In1, In2 and In3, a coarser mesh of k-points may change the gradient by up to a quarter, or by 0.04 × 10²¹ V/m² where it is small."]}, "run_times": {"this_property": ["r²SCAN single point with electric field gradients (13 atoms, 686 k-points): 38 s on 4 vCPUs (Intel Xeon).", "r²SCAN single point with electric field gradients on a coarser k-mesh as a check (13 atoms, 336 k-points): 58 s on 4 vCPUs (Intel Xeon).", "r²SCAN single point (13 atoms, 336 k-points): 27 s on 16 vCPUs (Intel Xeon).", "Together these used 14 vCPU-minutes."]}}